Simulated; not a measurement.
{"formula": "Tl4HgCl4", "space_group": "I4/m", "property": "refractive index and optical absorption", "method": {"name": "r²SCAN with spin–orbit coupling, by independent particles, with the shift that would give HSE06's gap without the coupling, and without excitons, local fields or phonons", "program": "dft", "known_error": "In our tests it missed 15 measured gaps of compounds of Tl, Pb or Bi by 0.4 eV on average, mostly too low, and eight refractive indices were 4% too high."}, "notes": ["Each transition is smeared by 0.1 eV, which limits how well an onset is placed.", "In our tests on five halides of Tl or Pb, HSE06's gap with the coupling was 0.4 to 1.0 eV narrower than the measured one.", "The remaining notes are on the crystal's structure and ground state.", "Without spin–orbit coupling, the gap in r²SCAN+rVV10 of a halide of Tl or Pb is typically about 10% too narrow.", "With spin–orbit coupling a gap in r²SCAN+rVV10 is usually too narrow, so it needn't be nearer the real one than the gap without."], "values": {"refractive_index_at_long_wavelengths": 2.25, "electronic_permittivity": 5.04, "refractive_index_at_589_nm": 2.47, "refractive_index_at_589_nm_by_polarisation": {"across c": 2.58, "along c": 2.25}, "birefringence_at_long_wavelengths": 0.207, "birefringence_at_589_nm": 0.335, "abbe_number": null, "onset_of_direct_absorption_at_1_per_μm_eV": 2.55, "onset_above_band_gap_eV": 0.23, "onset_of_direct_absorption_at_10_per_μm_eV": 2.94, "direct_absorption_at_589_nm_per_μm": 0, "efficiency_of_an_ideal_solar_cell_0.5_μm_thick_by_direct_absorption_percent": 10.1}, "structure": {"cell": {"a": 9.983, "c": 6.253}, "sites": [["Tl", "8h", 0.1117, 0.3079, 0], ["Hg", "2a", 0, 0, 0], ["Cl", "8h", 0.1905, 0.5952, 0]], "relaxed_in": "r²SCAN+rVV10", "starting_structure": "a calculated one from the Alexandria database"}, "ground_state": {"method": "r²SCAN+rVV10", "program": "dft", "energy_above_hull_meV_per_atom": 116, "magnetic_order": "none"}, "notes_on_the_results": {"notes": ["Every transition is moved up by 0.32 eV, which without the coupling would make the least direct gap 2.72 eV, as in HSE06. The coupling narrows r²SCAN's least direct gap by 0.17 eV, to 2.23 eV, which the shift makes 2.55 eV. It narrows r²SCAN's band gap by 0.31 eV, and the same change turns the 2.63 eV in HSE06 into 2.32 eV.", "Up to 10 eV, the mean ε₂, smoothed by 0.1 eV, has peaks of 6.1 at 3.8 eV and 5.7 at 5.3 eV.", "The mean index rises by 0.3182 from 656 to 486 nm, for an Abbe number of 4.6, which doesn't count, since the crystal absorbs at or near those wavelengths.", "Sunlight (AM1.5G) offers 8.6 mA/cm² above the band gap of 2.32 eV, of which a film 500 nm thick on a mirror, with no reflection at its front, absorbs 5.4 by direct transitions. With only the radiative loss of a perfect absorber with that gap, a film's efficiency would be 10.1%.", "Without the coupling, by the same functional and shift, absorption would reach 1 per μm at 2.73 eV, which is 0.10 eV above its band gap of 2.63 eV; the index at 589 nm would be 2.37; a film's efficiency would be 7.5%."]}, "run_times": {"this_property": ["r²SCAN single point, 2 runs (9 atoms): 7 s (32 k-points) and 16 s (160 k-points) on 4 vCPUs (Intel Xeon).", "r²SCAN single point with band energies, 3 runs (9 atoms, 32 k-points): from 11 s (bands at 15 k-points) to 18 s (bands at 47 k-points) on 4 vCPUs (Intel Xeon), summing to 42 s.", "HSE06 single point with band energies (9 atoms, 45 k-points, bands at 4 k-points): 26 s on 16 vCPUs (Intel Xeon).", "r²SCAN+SOC single point with band energies (9 atoms, 32 k-points, with a search for the band edges over many further k-points): 7 s on 16 vCPUs (Intel Xeon).", "r²SCAN+SOC single point with independent-particle optics (9 atoms, 5×5×5 k-mesh, 15×15×15 k-mesh for the optics, 208 bands): 14 min on 16 vCPUs (Intel Xeon).", "r²SCAN single point with independent-particle optics (9 atoms, 5×5×5 k-mesh, 15×15×15 k-mesh for the optics, 104 bands): 62 s on 16 vCPUs (Intel Xeon).", "r²SCAN single point with independent-particle optics (9 atoms, 48 k-points, 12-point k-mesh for the optics, 104 bands, k·p interpolation between the k-points): 64 s on 4 vCPUs (Intel Xeon).", "Together these used 4.2 vCPU-hours."]}}